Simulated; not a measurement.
{"formula": "AsO2", "space_group": "Pnma", "property": "electronic permittivity and Born charges", "method": {"name": "HSE06 perturbation theory, with the ions held, on the structure from r²SCAN+rVV10", "program": "our DFT code", "known_error": "In our tests of HSE06 on 19 crystals without moments, the electronic permittivity was typically 2% from the measured one, and at worst 35% too low."}, "notes": ["Those differ slightly, which adds to the error of any difference between the runs, and can by itself fail a check.", "The indices and the reflectance, at normal incidence, hold well below the gap and above the vibrations, and the polarisability is by Clausius and Mossotti's relation. A single permittivity is a mean over directions, and the single index and the reflectance follow from the mean electronic permittivity. The principal indices are listed lowest first, and the birefringence is their spread.", "Tensors have x along a and y in the plane of a and b, and a Born tensor is that of the atom at its site's listed position, with a row for each direction of the field. An element's sites are numbered in the structure's order.", "The structure's stability wasn't tested in HSE06.", "The remaining notes are on the crystal's structure and ground state.", "The gap in r²SCAN+rVV10 is typically 20 to 30% too narrow, by our tests."], "caution": "Some of these results are doubtful; see the notes after them.", "structure": {"cell": {"a": 8.458, "b": 5.242, "c": 7.251}, "sites": [["As", "4c", 0.0722, 0.25, 0.1731], ["As", "4c", 0.2665, 0.25, 0.8044], ["O", "4c", 0.2495, 0.25, 0.0555], ["O", "4c", 0.4069, 0.25, 0.4434], ["O", "8d", 0.0846, 0.5045, 0.321]], "relaxed_in": "r²SCAN+rVV10", "starting_structure": "a measured one from the Crystallography Open Database"}, "values": {"electronic_permittivity": 3.38, "refractive_index": 1.84, "principal_refractive_indices": [1.794, 1.823, 1.897], "birefringence": 0.104, "reflectance_below_the_gap": 0.087, "electronic_polarisability_Å3_per_formula_unit": 4.24, "electronic_permittivity_tensor": [[3.22, 0, 0], [0, 3.6, 0], [0, 0, 3.32]], "born_charges_e": [{"site": "As1", "mean": 3.97, "tensor": [[3.57, 0, 0.66], [0, 4.67, 0], [-0.76, 0, 3.67]]}, {"site": "As2", "mean": 3.18, "tensor": [[2.72, 0, -0.87], [0, 3.64, 0], [-1.01, 0, 3.17]]}, {"site": "O1", "mean": -1.87, "tensor": [[-1.49, 0, 0.99], [0, -1.06, 0], [0.85, 0, -3.07]]}, {"site": "O2", "mean": -1.58, "tensor": [[-1.7, 0, 0.41], [0, -1.59, 0], [0.13, 0, -1.46]]}, {"site": "O3", "mean": -1.85, "tensor": [[-1.55, -0.72, -0.23], [-1.2, -2.83, -0.52], [-0.4, -0.79, -1.16]]}]}, "ground_state": {"method": "r²SCAN+rVV10", "program": "our DFT code", "energy_above_hull_meV_per_atom": 0, "magnetic_order": "none"}, "notes_on_the_results": {"notes": ["The field's k-mesh was a little too coarse. So HSE06's response is corrected by two thirds of the change that r²SCAN shows from that mesh to a converged one, since HSE06's electronic permittivity changed by about that share in our tests. Uncorrected, the mean electronic permittivity is 3.37.", "Light that passes straight through the layers has indices of 1.823 and 1.897, which differ by 0.074.", "The remaining notes are on the crystal's structure and ground state.", "Only estimates put some other structures of this formula higher, so one may still be lower. They rest partly on a stored DFT result in ABINIT's r²SCAN, shifted by a fit to the scale of our DFT code's r²SCAN+rVV10, and partly on structures that a learned potential relaxed, and DFT didn't."]}, "run_times": {"this_property": ["Our DFT code, HSE06 single point (24 atoms, 12 k-points): 16 s on 16 vCPUs (Intel Xeon).", "Our DFT code, HSE06 DFPT permittivity and Born charges with their ground state (24 atoms, 12 k-points): 11 min on 16 vCPUs (AMD EPYC).", "Our DFT code, r²SCAN DFPT permittivity and Born charges with their ground state (24 atoms, 12 k-points): 54 s on 16 vCPUs (AMD EPYC).", "Our DFT code, r²SCAN DFPT permittivity and Born charges with their ground state (24 atoms, 36 k-points, further k-points of its own for the field's response): 20 s on 16 vCPUs (AMD EPYC).", "Together these used 3.5 vCPU-hours."]}}